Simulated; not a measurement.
{"fragment": "SiI4", "formula": "SiI4", "face": "HfSi(210)", "about": "Part of a network of reactions for the thermal atomic layer deposition of HfSi on itself. The slab was cut from the crystal at rev-vdW-DF2's lattice (a = 6.878, b = 3.778, c = 5.234 Å), and is 6.0 Å thick, with its lowest 42% of atoms held and Si outermost. In rev-vdW-DF2 it had the lowest surface energy of 39 endings of 9 low-index faces that aren't polar, each in its smallest cell, at chemical potentials midway between those of the film's equilibria with its two neighbouring solids. In rev-vdW-DF2's tests of this slab with Cl, CO and an adatom, a finer k-mesh than the energies' moved an energy of adsorption by up to 0.004 eV (0.2%), a wider cell (where the site was the same) by 0.009 eV (0.5%), and more held layers by 0.07 eV (4.1%), where the percentages are of those energies' mean size.", "method": "Plane-wave PAW DFT. rev-vdW-DF2 made the structures and vibrations, from starts that learned potentials proposed, and r²SCAN+rVV10, optB88-vdW and RPBE are single points on those structures. optB88-vdW is close kin to rev-vdW-DF2, so their agreement shows little, and RPBE has no dispersion, so it binds large fragments too weakly. A star marks what is adsorbed. Each fragment is alone in its cell on a clean face, where a film that grows is crowded and rough. Energies are electronic, with no zero-point energy unless they say so. The slab is Hf24Si24, with its lowest 20 atoms held, in a cell of 1.07 nm² by 22.5 Å, with a dipole correction. Its k-mesh is 2×2 shifted for structures and 3×3 for energies, which are extrapolated from a Gaussian smearing of 0.2 eV. Each energy had a search for lower electronic states. rev-vdW-DF2's also tested for a magnet, and the other methods have spin only where it found one. Free molecules and solids were relaxed in rev-vdW-DF2 too, in cells and meshes of their own, and each method has one cutoff for them and the slab. Atoms count as bonded within 1.22 times the sum of their covalent radii plus 0.1 Å, and hollows of different stacking aren't told apart. Wavenumbers are with the slab held still, so by the reduced mass the stretch of a bond to one of its atoms is too low, by up to about half where that atom is much the lighter.", "search": "The learned potential PET-MAD relaxed 112 starts, which were made by bringing the free molecule down onto the face, and as that could put its centre on the slab, 72 more that were docked. It then tried 96 changes to the lowest. Another learned potential relaxed 144 more starts. DFT relaxed 3 of the proposed structures.", "known_errors": ["Against 9 binding energies of H, O and small molecules on Ru, Rh and Ir, derived from measurements, the mean absolute error was 0.33 eV (29% of the mean size) in rev-vdW-DF2, 0.49 (43%) in r²SCAN+rVV10, 0.33 (29%) in optB88-vdW and 0.29 (25%) in RPBE. In rev-vdW-DF2, all of them were too strong. RPBE's error is mostly that of NH₃ and two alkanes, which it binds too weakly or not at all. In rev-vdW-DF2, 7 differences between them of over 0.2 eV (0.61 on average) were 25% off, and 100% had the right sign. So rev-vdW-DF2 missed our pass mark (0.2 eV and 25%, with differences under 50% off and 85% right in sign). Trends between faces are barely tested. No measured case had a halogen, a precursor or a large ligand, or was on Mo or a compound.", "A random 75 early fragments were searched again, about three times as hard and from another seed. In rev-vdW-DF2 that found a state over 0.1 eV lower (3% of a mean formation energy) in 6 of them, by at most 0.8 eV. The larger ones among them had had about 50 to 65 starts on PET-MAD, where later ones have 112."], "first_starts_that_became_something_else_on_PET-MAD": {"SiI2* + 2 I*": 35, "SiI3* + I*": 28, "SiI* + 3 I*": 19, "4 I* + Si*": 2}, "adsorption_energy_eV": {"reaction": "SiI4(g) → SiI4*", "rev-vdW-DF2": -3.47, "r²SCAN+rVV10": -3.29, "optB88-vdW": -3.5, "RPBE": -1.34, "range": "2.16 eV, 74% of their mean size (0.21 eV without RPBE)", "signs": "agree"}, "formation_energy_eV": {"reaction": "4 HI(g) + SiH4(g) → SiI4* + 4 H2(g)", "rev-vdW-DF2": -6.14, "r²SCAN+rVV10": -6.05, "optB88-vdW": -6.23, "RPBE": -3.66, "range": "2.57 eV, 47% of their mean size (0.18 eV without RPBE)", "signs": "agree"}, "desorption": {"about": "Whole, by detailed balance with an ideal gas, assuming that every collision sticks with no barrier, on 15 sites a nm². It may react sooner. The adsorbate's atoms vibrate harmonically on a rigid slab, with imaginary modes and those under 50 cm⁻¹ raised to that, which understates the entropy of what is loosely bound.", "°C": [200, 300, 400], "rev-vdW-DF2_zero_point_change_on_adsorbing_eV": -0.02, "free_energy_of_adsorption_at_10_Pa_eV": {"rev-vdW-DF2": [-2.2, -1.95, -1.7], "r²SCAN+rVV10": [-2.02, -1.77, -1.52], "optB88-vdW": [-2.23, -1.97, -1.73], "RPBE": [-0.07, 0.19, 0.43]}, "log10_rate_constant_per_s": {"rev-vdW-DF2": [-19.9, -13.6, -9.3], "r²SCAN+rVV10": [-18.0, -12.1, -7.9], "optB88-vdW": [-20.2, -13.9, -9.4], "RPBE": [2.8, 5.1, 6.7], "range": [23.0, 19.0, 16.1], "range_without_RPBE": [2.2, 1.8, 1.5]}}, "in_rev-vdW-DF2": {"bonded": "I to 2 Hf (×3); Si to 1 Si; I to 1 Hf", "bonds_to_the_slab_Å": {"I1–Hf(s)": [3.01, 3.25], "Si2–Si(s)": [2.42], "I3–Hf(s)": [3.14, 3.19], "I4–Hf(s)": [3.01, 3.25], "I5–Hf(s)": [2.83]}, "own_bonds_Å": {"I1–Si2": 2.97, "Si2–I3": 2.85, "Si2–I4": 2.96, "Si2–I5": 3.03}, "bader_charge_e": -1.36, "bader_charges_e": {"I1": -0.47, "Si2": 0.48, "I3": -0.45, "I4": -0.46, "I5": -0.47}, "work_function_eV": {"clean": 4.4, "with_it": 4.62}, "d_band_centre_of_the_bonded_atoms_when_clean_eV": 1.42, "largest_move_of_a_slab_atom_Å": 0.25, "wavenumbers_cm-1": "30 33 35 48 52 66 72 81 86 89 95 103 130 168 249", "structure_Å": "I1 0.00 0.00 2.07; Si2 1.07 -2.76 2.27; I3 2.63 -5.14 2.06; I4 3.68 -1.37 2.09; I5 -1.58 -4.19 2.60; Hf(s) -0.93 -1.05 -0.86; Hf(s) 1.14 1.38 -0.35; Si(s) 0.80 -3.15 -0.10; Hf(s) 1.47 -5.75 -0.84; Hf(s) 3.59 -3.24 -0.26; Hf(s) 4.23 0.03 -0.80; Hf(s) -1.60 -4.40 -0.23"}, "doubts": ["Some of these results are doubtful; see the notes after them."], "notes_on_the_results": {"doubts": ["It has a pose 0.25 eV lower in rev-vdW-DF2 that counts as broken, though its Si–I distance is only 3.21 Å, so its energy depends on where a bond is taken to end.", "In DFT 2 of its 3 starts didn't stay whole, and the lowest of those became SiI3* + I*, so this minimum may be a high and short-lived one, whose energy is no guide to how strongly the face binds it."]}, "run_times": ["a search for a fragment's poses with the learned potential PET-MAD (53 atoms): 702 s on 16 vCPUs (AMD EPYC).", "relaxations with a learned potential, and not DFT (53 atoms): 22 s on one shared H100.", "rev-vdW-DF2 relaxation of a slab, 4 runs (48 to 53 atoms): 48 to 85 s each on 16 vCPUs (AMD EPYC, Intel Xeon).", "rev-vdW-DF2 single point on a slab, with a search for lower electronic states, 3 runs (48 to 53 atoms): 25 to 248 s each on 16 vCPUs (AMD EPYC, Intel Xeon).", "r²SCAN+rVV10 single point on a slab, with a search for lower electronic states, 2 runs (48 to 53 atoms): 90 to 373 s each on 16 vCPUs (AMD EPYC, Intel Xeon).", "optB88-vdW single point on a slab, with a search for lower electronic states, 2 runs (48 to 53 atoms): 31 to 50 s each on 16 vCPUs (AMD EPYC).", "RPBE single point on a slab, with a search for lower electronic states, 2 runs (48 to 53 atoms): 24 to 39 s each on 16 vCPUs (AMD EPYC, Intel Xeon).", "rev-vdW-DF2 force constants of an adsorbate by finite differences in the DFT code (53 atoms): 478 s on 16 vCPUs (Intel Xeon)."]}